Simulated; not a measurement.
{"formula": "MnO", "space_group": "Fm-3m", "property": "effective masses", "method": {"name": "r²SCAN+U without spin–orbit coupling or phonons, as the bare bands' conductivity masses, averaged over each edge's carriers at 300 K", "program": "The DFT code and BoltzTraP2 26.3.1", "known_error": "We have no test on magnets, whose masses depend strongly on the functional and the U."}, "notes": ["The distance to the next band is the least at one k-point, among the states within 0.1 eV of the edge.", "The masses are averaged over magnetic domains.", "The moments are held in their order, which a real crystal may have lost at 300 K. Another order, even of nearly the same energy, can halve or double a heavy mass.", "These masses can depend strongly on the U, and with the same U two codes differed by a quarter in one of our tests. Real carriers in such a crystal may hop as small polarons, which are left out.", "The remaining notes are on the crystal's structure and ground state.", "In our tests on oxides of divalent Mn or Ni, the gap in r²SCAN with a U was mostly too narrow, by up to 1.8 eV.", "r²SCAN+U can choose the wrong magnetic order, or give one to a crystal that really has none."], "caution": "The crystal's structure or ground state is in some doubt; see the notes after the results.", "structure": {"cell": {"a": 4.442}, "sites": [["Mn", "4a", 0, 0, 0], ["O", "4b", 0.5, 0.5, 0.5]], "relaxed_in": "r²SCAN+U (U = 1.7 eV on Mn)", "starting_structure": "a measured one from the Crystallography Open Database"}, "values": {"electron_mass_mₑ": 0.32, "electron_density_of_states_mass_mₑ": 0.31, "effective_density_of_conduction_states_at_300_K_per_cm3": 4.4e+18, "distance_to_the_next_conduction_band_of_its_spin_eV": 2.41, "hole_mass_mₑ": 1.2, "hole_density_of_states_mass_mₑ": 2.5, "effective_density_of_valence_states_at_300_K_per_cm3": 9.6e+19, "distance_to_the_next_valence_band_of_its_spin_eV": 0.0}, "ground_state": {"method": "r²SCAN+U", "program": "dft", "energy_above_hull_meV_per_atom": 0, "magnetic_order": "antiferromagnetic"}, "notes_on_the_results": {"notes": ["Two bands of one spin meet at the valence top.", "The magnetic cell is twice as large as the crystal's primitive cell. That folds the bands, so the next band can be the same one, brought from another wavevector.", "The remaining notes are on the crystal's structure and ground state.", "The lowest calculated mixture of competing phases rests on the fitted energy of Mn, with which that metal's compounds are usually off by 0.1 eV for each of its atoms, and seldom by over 0.3. Alloys and other metal-rich compounds of Mn are left out in r²SCAN+U, and one of them might lower the mixture.", "In its magnetic order, a distortion strains the crystal by up to 1.4%, which is averaged out in the structure that is given."]}, "run_times": {"this_property": ["r²SCAN+U single point with band energies, 6 runs (4 atoms, 864 k-points, spin-polarised): from 4 s (bands at 1 k-point) to 9 s (bands at 320 k-points) on 4 vCPUs (Intel Xeon), summing to 41 s.", "BoltzTraP2, band interpolation and Boltzmann transport (4 atoms, 6 bands, 640 irreducible k-points): 33 s on 4 vCPUs (AMD EPYC).", "Together these used 4.9 vCPU-minutes."]}}